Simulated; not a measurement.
{"formula": "Cu2SnTe3", "space_group": "Fdd2", "property": "Bader charges", "method": {"name": "r²SCAN+rVV10, with Bader's analysis of the density", "program": "our DFT code", "known_error": "In our tests on over 100 crystals, our DFT code's and VASP's mean charges of an element differed by 0.01 e in the median, and by about 0.3 e at most, in perchlorates, where our DFT code's match a calculation with all the electrons."}, "notes": ["A Bader charge is not an oxidation state: in a salt it's usually smaller, and in an alloy it also counts how the atoms share the space.", "Our own script averages the atoms' charges, and gives any maximum of the density on a bond between two like atoms of a non-metal or metalloid to those atoms.", "Electrons between the atoms, as in an electride, count as an atom's unless the density has a maximum there.", "The values leave out spin–orbit coupling.", "The remaining notes are on the crystal's structure and ground state.", "r²SCAN+rVV10 puts Cu's and Ag's filled d levels too high, so such a compound's gap is typically 0.6 to 1.1 eV too narrow, and can close."], "structure": {"cell": {"a": 8.613, "b": 25.82, "c": 12.182}, "sites": [["Cu", "8a", 0, 0, 0], ["Cu", "8a", 0, 0, 0.4945], ["Cu", "16b", 0.0095, 0.1666, 0.4913], ["Sn", "16b", 0.0148, 0.3299, 0.4929], ["Te", "16b", 0.0019, 0.2567, 0.8587], ["Te", "16b", 0.0197, 0.417, 0.8814], ["Te", "16b", 0.0174, 0.0775, 0.8664]], "relaxed_in": "r²SCAN+rVV10", "starting_structure": "a calculated one from the Materials Project"}, "values": {"mean_charges_e": {"Cu": 0.2, "Sn": 0.73, "Te": -0.38}, "mean_basin_volumes_Å3": {"Cu": 17.0, "Sn": 26.6, "Te": 36.3}}, "ground_state": {"method": "r²SCAN+rVV10", "program": "our DFT code", "energy_above_hull_meV_per_atom": 20, "magnetic_order": "none"}, "notes_on_the_results": {"notes": ["The remaining notes are on the crystal's structure and ground state.", "Spin–orbit coupling takes the ground state's density of states at the Fermi level from 0.05 to 0.08 per eV per atom."]}, "run_times": {"this_property": ["Our DFT code, r²SCAN+rVV10 single point with Bader charges (24 atoms, 135 k-points): 2.6 min on 16 vCPUs (Intel Xeon)."]}}